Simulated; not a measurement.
{"formula": "PuGa3", "space_group": "P6_3/mmc", "property": "magnetic ground state among collinear orders", "method": {"name": "r²SCAN", "program": "dft", "known_error": "On compounds of Ce, Yb and the actinides in our tests, it told rightly whether a magnet has a net moment or is an antiferromagnet in 29 of 41, and gave moments to 30 of 43 that have no magnetic order."}, "notes": ["The moments are spins alone, and a site's is that within a sphere whose radius is about 0.4 of its atom's shortest bond.", "The values with spin–orbit coupling rest on a further run, with no atom moved and the spins started along c. All the others leave it out.", "A partly filled 5f shell has several states in r²SCAN, and a calculation can end in one that is up to 0.1 eV per atom above the lowest, with another gap and another ranking of the magnetic orders. In our tests, r²SCAN's volumes for metals with moments on plutonium ran from 6% too small to 10% too large.", "The moments on plutonium are the spins alone, without the orbital moment, which opposes the spin and is usually as large or larger. The real moments on plutonium, and their order, may be quite different, and in many such metals they vanish. With five 5f electrons plutonium's real moment is about 1 μB at most, and with six it is zero, so a larger spin here doesn't mean a larger real moment.", "The fillings of the 5f orbitals in these states weren't compared, so some of the difference between them may not be a coupling of the spins.", "DFT can miss strong correlation in the 5f bands of plutonium, so the real states at the Fermi level may be quite different.", "r²SCAN can give a metal moments that are too large, or that the real one lacks, and can choose the wrong order."], "caution": "Some of these results are doubtful; see the notes after them.", "structure": {"cell": {"a": 6.31, "c": 4.523}, "sites": [["Pu", "2c", "1/3", "2/3", 0.25], ["Ga", "6h", 0.8531, 0.7062, 0.25]], "relaxed_in": "r²SCAN", "starting_structure": "a calculated one from the Materials Project"}, "values": {"magnetic_order": "antiferromagnetic", "kind_of_order_is_decided_in_this_method": true, "net_moment_μB_per_formula_unit": 0.0, "site_moments_μB": {"Pu": [5.0, -5.0]}, "with_spin_orbit": {"sizes_of_spin_moments_μB": {"Pu": 4.76}}, "without_it_on_the_same_k_points": {"sizes_of_spin_moments_μB": {"Pu": 5.0}}, "list_of_orders": [{"order": "the ground state's order (spins opposed in 2/3 of the Pu–Pu pairs at 4.30 Å and 2/3 at 6.33 Å)", "energy_meV_per_magnetic_atom": -60}, {"order": "spins opposed in half of the Pu–Pu pairs at 4.30 Å and 2/3 at 6.33 Å", "energy_meV_per_magnetic_atom": -47}, {"order": "spins opposed in 1/3 of the Pu–Pu pairs at 4.30 Å and 2/3 at 6.33 Å", "energy_meV_per_magnetic_atom": -34}, {"order": "spins opposed in all of the Pu–Pu pairs at 4.30 Å and none at 6.33 Å", "energy_meV_per_magnetic_atom": -16.6}, {"order": "parallel spins", "energy_meV_per_magnetic_atom": 0}]}, "measured": ["The measured magnetic order is antiferromagnetic, by magnetic measurements, at low temperature (quoted by Rudin, arXiv:1307.0762, 2013).", "A real order can be non-collinear, or repeat over a longer distance than any of the few arrangements that are calculated."], "ground_state": {"method": "r²SCAN", "program": "dft", "energy_above_hull_meV_per_atom": 0}, "notes_on_the_results": {"notes": ["By their coarse meshes of k-points, the list's energies can be several meV off.", "Spins are opposed in 2/3 of the Pu–Pu pairs at 4.29 Å and in none at 4.52 Å. The spins form alternating (110) layers, 3.2 Å apart.", "This is the lowest state found from six collinear starts. The list's distances and energies, per Pu, are from rougher runs with fewer k-points, on the structure relaxed from parallel spins. With the two compared states relaxed and with the full k-points, this state lies 63 meV per Pu below parallel spins. The list leaves out further states, from +33 up.", "In its magnetic order, a distortion strains the crystal by up to 0.4% and shifts atoms by up to 0.02 Å, which is averaged out in the structure that is given.", "Spin–orbit coupling takes the ground state's density of states at the Fermi level from 0.67 to 0.98 per eV per atom. So large a change may come from a sharp peak, and is then unreliable."]}}